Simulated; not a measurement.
{"material": "monolayer GaTe on IrTe₂", "family": "contacts to monolayer semiconductors", "design": {"channel": "GaTe", "contact": "IrTe2", "face": null}, "system": "monolayer GaTe on IrTe₂", "channel": "GaTe", "contact": "IrTe₂", "contact_structure": "1T", "contact_face": "(0001)", "method": "One unstrained sheet on a slab of the contact, relaxed in r²SCAN+rVV10 by our DFT code, with 0.1 eV of Gaussian smearing, from a structure that the learned potential PET-MAD had chosen and relaxed. The Fermi level and the electrostatic potential are from r²SCAN+rVV10 single points in our DFT code. The work of separation is from r²SCAN+rVV10 single points on the whole and its two parts, in our DFT code. The free sheet's HSE06 band edges, from our DFT code, with corrections for spin–orbit coupling and the k-mesh from r²SCAN+rVV10 in VASP 6.6.1 (our patched build), are placed by the electrostatic potential at the sheet's innermost atoms. The values are the cells' weighted mean.", "check_against_measurements": {"summary": "Against published spectra of 18 monolayers on clean conductors (such as those of Bruix et al.), hole barriers were 0.20 eV off (root mean square, and 0.64 at worst), and the change from one channel to another 0.13 eV off, while three monolayer transistors' electron barriers (Xing et al. and Liu et al.) were 0.16 to 0.63 eV under the calculated ones. The change from one contact to another is much less sure: in those spectra it was 0.23 eV off, no better than predicting no change (0.20), and in devices, mostly of thicker flakes that were calculated as one sheet, it was 0.34 eV off against 0.42, a gain that rests on one laboratory's series, with only 5 of 14 large calculated changes measured at half their size or more. One more measured contact gave no result, as its relaxation didn't settle. A later comparison, with one spectrum each of MoSSe, WSSe, PtTe₂, phosphorene, arsenene and PbI₂ (such as that of Sakano et al.), was worse: their hole barriers were 0.38 eV off (0.73 for phosphorene), and a change of channel 0.41 eV, against 0.73 for predicting none. Beyond those, only the dichalcogenides of Mo and W, PtSe₂, InSe and GaSe were compared. The other properties, the metallic compounds and most of the other contacts weren't.", "properties": {"electron barrier": {"bar": "missed, with an error of 0.23 eV in a change of contact in spectra, against 0.20 for predicting no change, though it met the bar in devices and, over all the spectra, for a change of channel", "least_change_taken_as_resolved": "0.45 eV"}, "hole barrier": {"bar": "missed, with an error of 0.23 eV in a change of contact in spectra, against 0.20 for predicting no change, though it met the bar in devices and, over all the spectra, for a change of channel", "least_change_taken_as_resolved": "0.45 eV"}}, "failed": {"a barrier's change between two contacts, against spectra": "an error in a change of 0.23 eV, against a bar of 0.40 and 0.20 for predicting no change, though it beat that against devices"}}, "limits": "This is an ideal, clean and static contact to an undoped sheet, unlike a metal that is evaporated straight onto one. The free sheet's edges are moved rigidly, which leaves out the contact's screening of the gap and the mixing of their states. Barriers read from transistors can be far lower. Only pure Fe, Co and Ni have spin, and no charge density wave is looked for, though a contact's free top layer can relax into one. The sheet can shift one thin slab's work function by up to about 0.3 eV.", "definitions": "The electron barrier is the sheet's conduction edge less the Fermi level, and the hole barrier the Fermi level less its valence edge. The spacing is between the two facing planes of atoms. The work of separation parts the two without letting either relax.", "free_sheet": {"structure": "GaSe type", "lattice_A": [4.064, 4.064], "ionisation_energy_eV": 5.626, "electron_affinity_eV": 3.504}, "values": {"electron_barrier_eV": 1.024, "hole_barrier_eV": 1.099, "work_function_of_slab_underside_eV": 5.099, "vacuum_level_change_on_adding_sheet_eV": -0.578, "rigid_work_of_separation_J_per_m2": 0.301, "spacing_between_outer_planes_A": 3.44}, "cells": [{"contact_thickness": "2 layers", "contact_strains": [0.0308, 0.0308], "area_A2": 14.3, "weight": 0.238, "values": {"electron_barrier_eV": 0.966, "hole_barrier_eV": 1.156, "work_function_of_slab_underside_eV": 5.034, "vacuum_level_change_on_adding_sheet_eV": -0.57, "rigid_work_of_separation_J_per_m2": 0.399, "spacing_between_outer_planes_A": 3.094}, "largest_force_eV_per_A": 0.011, "structure_from_learned_potential": {"cell_A": [[4.064, 0.0, 0.0], [-2.032, 3.519, 0.0], [0.0, 0.0, 29.872]], "symbols": ["Ga", "Ga", "Te", "Te", "Te", "Ir", "Te", "Te", "Ir", "Te"], "positions_A": [[2.021, 3.536, 21.596], [2.022, 3.535, 19.168], [2.022, 5.882, 22.872], [2.024, 5.881, 17.9], [0.0, 0.0, 14.778], [2.032, 1.173, 13.525], [0.0, 2.346, 12.214], [0.0, 0.0, 9.556], [2.032, 1.173, 8.299], [0.0, 2.346, 7.0]]}, "structure_after_dft": {"cell_A": [[4.064, 0.0, 0.0], [-2.032, 3.519, 0.0], [0.0, 0.0, 29.872]], "symbols": ["Ga", "Ga", "Te", "Te", "Te", "Ir", "Te", "Te", "Ir", "Te"], "positions_A": [[2.021, 3.53, 21.584], [2.022, 3.53, 19.156], [2.021, 5.876, 22.843], [2.022, 5.876, 17.891], [-0.003, 0.003, 14.796], [2.029, 1.176, 13.568], [-0.004, 2.349, 12.23], [0.0, 0.0, 9.566], [2.032, 1.173, 8.283], [0.0, 2.346, 6.983]]}}, {"contact_thickness": "2 layers", "contact_strains": [-0.0096, -0.0096], "area_A2": 171.63, "weight": 0.762, "values": {"electron_barrier_eV": 1.042, "hole_barrier_eV": 1.081, "work_function_of_slab_underside_eV": 5.12, "vacuum_level_change_on_adding_sheet_eV": -0.58, "rigid_work_of_separation_J_per_m2": 0.27, "spacing_between_outer_planes_A": 3.547}, "largest_force_eV_per_A": 0.017, "structure_from_learned_potential": {"cell_A": [[-0.0, 14.078, 0.0], [-12.192, -7.039, 0.0], [0.0, 0.0, 30.783]], "symbols": ["Ga", "Ga", "Te", "Te", "Ga", "Ga", "Te", "Te", "Ga", "Ga", "Te", "Te", "Ga", "Ga", "Te", "Te", "Ga", "Ga", "Te", "Te", "Ga", "Ga", "Te", "Te", "Ga", "Ga", "Te", "Te", "Ga", "Ga", "Te", "Te", "Ga", "Ga", "Te", "Te", "Ga", "Ga", "Te", "Te", "Ga", "Ga", "Te", "Te", "Ga", "Ga", "Te", "Te", "Te", "Te", "Te", "Te", "Te", "Te", "Te", "Te", "Te", "Te", "Te", "Te", "Te", "Ir", "Ir", "Ir", "Ir", "Ir", "Ir", "Ir", "Ir", "Ir", "Ir", "Ir", "Ir", "Ir", "Te", "Te", "Te", "Te", "Te", "Te", "Te", "Te", "Te", "Te", "Te", "Te", "Te", "Te", "Te", "Te", "Te", "Te", "Te", "Te", "Te", "Te", "Te", "Te", "Te", "Te", "Ir", "Ir", "Ir", "Ir", "Ir", "Ir", "Ir", "Ir", "Ir", "Ir", "Ir", "Ir", "Ir", "Te", "Te", "Te", "Te", "Te", "Te", "Te", "Te", "Te", "Te", "Te", "Te", "Te"], "positions_A": [[-11.684, -3.985, 22.477], [-11.691, -3.99, 20.047], [-11.679, -1.647, 23.772], [-11.677, -1.639, 18.781], [-7.626, -3.979, 22.509], [-7.636, -3.979, 20.086], [-7.618, -1.628, 23.772], [-7.641, -1.638, 18.809], [-9.658, -0.46, 22.5], [-9.666, -0.463, 20.072], [-9.646, 1.881, 23.783], [-9.646, 1.874, 18.79], [-11.673, 3.053, 22.499], [-11.668, 3.057, 20.07], [-11.69, 5.399, 23.771], [-11.668, 5.383, 18.78], [-5.592, -0.456, 22.484], [-5.596, -0.454, 20.054], [-5.572, 1.887, 23.761], [-5.586, 1.883, 18.771], [-7.617, 3.043, 22.495], [-7.61, 3.034, 20.068], [-7.611, 5.392, 23.769], [-7.594, 5.384, 18.819], [-9.651, 6.556, 22.499], [-9.648, 6.546, 20.072], [-9.66, 8.911, 23.761], [-9.644, 8.891, 18.818], [-1.517, -0.468, 22.469], [-1.516, -0.466, 20.036], [-1.523, 1.877, 23.747], [-1.511, 1.87, 18.754], [-3.547, 3.053, 22.462], [-3.54, 3.047, 20.029], [-3.535, 5.39, 23.759], [-3.522, 5.414, 18.79], [-5.573, 6.564, 22.502], [-5.56, 6.555, 20.076], [-5.579, 8.921, 23.759], [-5.58, 8.928, 18.858], [-1.507, 6.58, 22.492], [-1.502, 6.583, 20.063], [-1.512, 8.92, 23.776], [-1.508, 8.939, 18.803], [-3.539, 10.105, 22.504], [-3.535, 10.117, 20.08], [-3.552, 12.457, 23.76], [-3.569, 12.449, 18.789], [0.011, 0.038, 15.313], [-0.939, 3.805, 15.321], [-3.724, 1.076, 15.334], [-6.502, -1.621, 15.258], [-9.355, -4.28, 15.234], [-1.874, 7.55, 15.281], [-4.72, 4.854, 15.271], [-7.498, 2.177, 15.313], [-10.282, -0.519, 15.313], [-2.769, 11.348, 15.273], [-5.615, 8.654, 15.192], [-8.463, 5.986, 15.245], [-11.25, 3.251, 15.324], [-1.559, 1.644, 13.893], [-2.515, 5.391, 13.881], [-5.308, 2.659, 13.892], [-8.1, 0.009, 13.894], [-10.962, -2.655, 13.887], [-3.392, 9.194, 13.85], [-6.264, 6.472, 13.839], [-9.074, 3.779, 13.89], [-11.863, 1.087, 13.899], [-4.31, -1.076, 13.879], [-7.166, -3.762, 13.832], [-10.018, 7.62, 13.862], [-0.574, 11.934, 13.894], [-2.134, -0.524, 12.465], [-3.137, 3.233, 12.461], [-5.909, 0.508, 12.462], [-8.765, -2.138, 12.469], [-11.58, -4.823, 12.468], [-4.06, 7.027, 12.461], [-6.875, 4.282, 12.473], [-9.679, 1.615, 12.475], [-0.34, 5.982, 12.466], [-4.95, 10.844, 12.464], [-7.816, 8.135, 12.46], [-10.597, 5.434, 12.462], [-1.2, 9.771, 12.471], [0.0, 0.0, 9.824], [-0.938, 3.79, 9.824], [-3.751, 1.083, 9.824], [-6.565, -1.624, 9.824], [-9.378, -4.332, 9.824], [-1.876, 7.58, 9.824], [-4.689, 4.873, 9.824], [-7.502, 2.166, 9.824], [-10.316, -0.541, 9.824], [-2.813, 11.37, 9.824], [-5.627, 8.663, 9.824], [-8.44, 5.956, 9.824], [-11.254, 3.249, 9.824], [-1.563, 1.624, 8.44], [-2.501, 5.414, 8.44], [-5.314, 2.707, 8.44], [-8.128, 0.0, 8.44], [-10.941, -2.707, 8.44], [-3.439, 9.205, 8.44], [-6.252, 6.497, 8.44], [-9.066, 3.79, 8.44], [-11.879, 1.083, 8.44], [-4.376, -1.083, 8.44], [-7.19, -3.79, 8.44], [-10.003, 7.58, 8.44], [-0.625, 11.912, 8.44], [-2.188, -0.541, 7.0], [-3.126, 3.249, 7.0], [-5.94, 0.541, 7.0], [-8.753, -2.166, 7.0], [-11.566, -4.873, 7.0], [-4.064, 7.039, 7.0], [-6.877, 4.332, 7.0], [-9.691, 1.624, 7.0], [-0.313, 5.956, 7.0], [-5.002, 10.829, 7.0], [-7.815, 8.122, 7.0], [-10.628, 5.414, 7.0], [-1.25, 9.746, 7.0]]}, "structure_after_dft": {"cell_A": [[-0.0, 14.078, 0.0], [-12.192, -7.039, 0.0], [0.0, 0.0, 30.783]], "symbols": ["Ga", "Ga", "Te", "Te", "Ga", "Ga", "Te", "Te", "Ga", "Ga", "Te", "Te", "Ga", "Ga", "Te", "Te", "Ga", "Ga", "Te", "Te", "Ga", "Ga", "Te", "Te", "Ga", "Ga", "Te", "Te", "Ga", "Ga", "Te", "Te", "Ga", "Ga", "Te", "Te", "Ga", "Ga", "Te", "Te", "Ga", "Ga", "Te", "Te", "Ga", "Ga", "Te", "Te", "Te", "Te", "Te", "Te", "Te", "Te", "Te", "Te", "Te", "Te", "Te", "Te", "Te", "Ir", "Ir", "Ir", "Ir", "Ir", "Ir", "Ir", "Ir", "Ir", "Ir", "Ir", "Ir", "Ir", "Te", "Te", "Te", "Te", "Te", "Te", "Te", "Te", "Te", "Te", "Te", "Te", "Te", "Te", "Te", "Te", "Te", "Te", "Te", "Te", "Te", "Te", "Te", "Te", "Te", "Te", "Ir", "Ir", "Ir", "Ir", "Ir", "Ir", "Ir", "Ir", "Ir", "Ir", "Ir", "Ir", "Ir", "Te", "Te", "Te", "Te", "Te", "Te", "Te", "Te", "Te", "Te", "Te", "Te", "Te"], "positions_A": [[-11.686, -3.99, 22.479], [-11.7, -3.995, 20.048], [-11.684, -1.653, 23.761], [-11.685, -1.642, 18.794], [-7.628, -3.986, 22.522], [-7.641, -3.986, 20.098], [-7.624, -1.633, 23.764], [-7.656, -1.646, 18.83], [-9.662, -0.462, 22.509], [-9.677, -0.462, 20.081], [-9.648, 1.877, 23.781], [-9.651, 1.871, 18.796], [-11.672, 3.048, 22.507], [-11.665, 3.052, 20.079], [-11.692, 5.396, 23.761], [-11.67, 5.376, 18.792], [-5.598, -0.462, 22.49], [-5.604, -0.456, 20.061], [-5.573, 1.883, 23.748], [-5.59, 1.882, 18.781], [-7.62, 3.037, 22.502], [-7.613, 3.022, 20.074], [-7.61, 5.386, 23.762], [-7.588, 5.376, 18.837], [-9.648, 6.549, 22.507], [-9.646, 6.534, 20.081], [-9.665, 8.905, 23.753], [-9.65, 8.879, 18.836], [-1.518, -0.472, 22.47], [-1.516, -0.466, 20.038], [-1.526, 1.872, 23.732], [-1.519, 1.867, 18.757], [-3.549, 3.051, 22.464], [-3.542, 3.046, 20.03], [-3.536, 5.386, 23.748], [-3.524, 5.42, 18.803], [-5.574, 6.564, 22.514], [-5.56, 6.557, 20.088], [-5.58, 8.919, 23.758], [-5.584, 8.93, 18.876], [-1.509, 6.581, 22.498], [-1.505, 6.589, 20.069], [-1.515, 8.919, 23.77], [-1.511, 8.945, 18.813], [-3.542, 10.1, 22.511], [-3.534, 10.119, 20.086], [-3.555, 12.454, 23.747], [-3.578, 12.452, 18.803], [-0.008, 0.04, 15.284], [-0.944, 3.806, 15.293], [-3.73, 1.072, 15.294], [-6.487, -1.619, 15.238], [-9.368, -4.271, 15.211], [-1.888, 7.515, 15.273], [-4.742, 4.832, 15.243], [-7.514, 2.182, 15.308], [-10.271, -0.52, 15.303], [-2.768, 11.331, 15.252], [-5.625, 8.642, 15.17], [-8.492, 5.994, 15.234], [-11.269, 3.24, 15.308], [-1.566, 1.654, 13.876], [-2.542, 5.371, 13.872], [-5.338, 2.641, 13.881], [-8.091, 0.014, 13.905], [-10.968, -2.637, 13.887], [-3.395, 9.173, 13.865], [-6.29, 6.461, 13.85], [-9.088, 3.782, 13.911], [-11.878, 1.067, 13.923], [-4.294, -1.089, 13.865], [-7.169, -3.76, 13.846], [-10.036, 7.634, 13.861], [-0.578, 11.932, 13.895], [-2.124, -0.523, 12.464], [-3.165, 3.22, 12.461], [-5.909, 0.486, 12.459], [-8.766, -2.135, 12.482], [-11.586, -4.808, 12.469], [-4.081, 7.015, 12.468], [-6.895, 4.275, 12.478], [-9.691, 1.61, 12.509], [-0.367, 5.977, 12.474], [-4.952, 10.825, 12.468], [-7.827, 8.135, 12.465], [-10.6, 5.44, 12.474], [-1.206, 9.763, 12.492], [0.0, 0.0, 9.811], [-0.938, 3.79, 9.811], [-3.751, 1.083, 9.811], [-6.565, -1.624, 9.811], [-9.378, -4.332, 9.811], [-1.876, 7.58, 9.811], [-4.689, 4.873, 9.811], [-7.502, 2.166, 9.811], [-10.316, -0.541, 9.811], [-2.813, 11.37, 9.811], [-5.627, 8.663, 9.811], [-8.44, 5.956, 9.811], [-11.254, 3.249, 9.811], [-1.563, 1.624, 8.431], [-2.501, 5.414, 8.431], [-5.314, 2.707, 8.431], [-8.128, 0.0, 8.431], [-10.941, -2.707, 8.431], [-3.439, 9.205, 8.431], [-6.252, 6.497, 8.431], [-9.066, 3.79, 8.431], [-11.879, 1.083, 8.431], [-4.376, -1.083, 8.431], [-7.19, -3.79, 8.431], [-10.003, 7.58, 8.431], [-0.625, 11.912, 8.431], [-2.188, -0.541, 7.007], [-3.126, 3.249, 7.007], [-5.94, 0.541, 7.007], [-8.753, -2.166, 7.007], [-11.566, -4.873, 7.007], [-4.064, 7.039, 7.007], [-6.877, 4.332, 7.007], [-9.691, 1.624, 7.007], [-0.313, 5.956, 7.007], [-5.002, 10.829, 7.007], [-7.815, 8.122, 7.007], [-10.628, 5.414, 7.007], [-1.25, 9.746, 7.007]]}}], "notes_on_the_results": {"notes": ["in the first cell, the learned potential slid the contact's top layer out of its crystal's stacking, so a second start was made with that slide forbidden; once DFT had relaxed both freely, the second was 4.7 meV/Å² lower in energy, so the second is given", "in the second cell, the contact's top layer has distorted, by up to 0.10 Å, as in a charge density wave that fits this cell or by the sheet's pull, while the slab's bottom was held flat, so the barriers and the step in the vacuum level include any change that this makes in the contact"]}, "run_times": ["starting structure from the learned potential PET-MAD, 3 runs (10 to 126 atoms): 22 to 108 s each on 16 vCPUs (AMD EPYC).", "r²SCAN+rVV10 relaxation in our DFT code, 2 runs (10 atoms): 44 to 157 s each on 16 vCPUs (AMD EPYC, Intel Xeon).", "r²SCAN+rVV10 relaxation in our DFT code (126 atoms): 1,219 s on 60 vCPUs (Intel Xeon).", "r²SCAN+rVV10 single point in our DFT code (126 atoms): 459 s on 60 vCPUs (Intel Xeon).", "r²SCAN+rVV10 single points on the whole and its two parts in our DFT code (126 atoms): 522 s on 60 vCPUs (Intel Xeon).", "r²SCAN+rVV10 single point in our DFT code (10 atoms): 46 s on 16 vCPUs (Intel Xeon).", "r²SCAN+rVV10 single points on the whole and its two parts in our DFT code (10 atoms): 38 s on 16 vCPUs (Intel Xeon)."]}